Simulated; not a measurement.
{"formula": "ZnSiAsP", "space_group": "Cc", "property": "relaxed structure and formation energy", "method": {"name": "r²SCAN", "program": "dft", "known_error": "On compounds other than oxides and halides in our tests, it missed measured formation enthalpies by 0.06 eV per atom and volumes by 1.6% on average. Its competing phases and elements may have used any of our builds. Put on one zero, their energies agreed within 0.13 meV per atom in nine of ten, but about one magnetic run in fifty ended in another state."}, "notes": ["A learned potential took the relaxation's first steps, and DFT finished it. No distortion of lower symmetry was looked for, except any that an order of spins or orbitals brings, so the crystal may be unstable against one.", "The hull is built from a list of measured and predicted phases of these elements, in the same method. Most of those were relaxed by a learned potential and then loosely by DFT, which in a few left the potential's cell as it was.", "The formation energy is relative to hcp Zn, diamond Si, black As (not its usual form) and black P (measured enthalpies usually start from red P or else from white P, which lies higher).", "The gap in r²SCAN is typically 20 to 30% too narrow, by our tests."], "values": {"formation_energy_eV_per_atom": -0.338, "energy_above_hull_meV_per_atom": 4, "cohesive_energy_eV_per_atom": 3.44, "band_gap_eV": 1.42, "gap_is_direct": true, "least_direct_gap_eV": 1.42, "density_g_per_cm3": 4.11, "volume_Å3_per_atom": 20.13, "magnetic_order": "none", "dimensions_of_bonding": 3, "is_polar": true, "nearest_neighbours_Å": {"Si–P": 2.26, "Si–As": 2.35, "Zn–P": 2.36}, "neighbours": {"Zn": "2 P at 2.36 and 2.37 Å and 2 As at 2.45 Å [ZnP₂As₂ tetrahedron, angles 104 to 112°]", "Si": "2 P at 2.26 and 2.27 Å and 2 As at 2.35 and 2.36 Å [SiP₂As₂ tetrahedron]", "As": "2 Si at 2.35 and 2.36 Å and 2 Zn at 2.45 Å", "P": "2 Si at 2.26 and 2.27 Å and 2 Zn at 2.36 and 2.37 Å"}, "shortest_distances_of_other_pairs_Å": {"Zn–Si": 3.75, "Zn–Zn": 3.77, "Si–Si": 3.78}, "lowest_mixture_of_other_formulas": [{"formula": "ZnSiAs2", "space_group": "I-42d", "share_of_atoms": 0.5, "formation_energy_eV_per_atom": -0.279, "structure_is_from": "the Materials Project"}, {"formula": "ZnSiP2", "space_group": "I-42d", "share_of_atoms": 0.5, "formation_energy_eV_per_atom": -0.404, "structure_is_from": "the Materials Project"}], "energy_above_that_mixture_meV_per_atom": 4}, "structure": {"cell": {"a": 7.771, "b": 7.766, "c": 6.576, "beta": 125.75}, "sites": [["Zn", "4a", 0, 0.1338, 0], ["Si", "4a", 0.0137, 0.3803, 0.4998], ["As", "4a", 0.1403, 0.1307, 0.7499], ["P", "4a", 0.1256, 0.3842, 0.2502]], "relaxed_in": "r²SCAN", "before_relaxation": {"source": "a calculated one from the Open Quantum Materials Database", "space_group": "Cc", "cell": {"a": 7.832, "b": 7.832, "c": 6.627, "beta": 125.74}, "sites": [["Zn", "4a", 0, 0.1326, 0], ["Si", "4a", 0.015, 0.3822, 0.5], ["As", "4a", 0.1408, 0.1321, 0.7499], ["P", "4a", 0.1257, 0.3834, 0.2501]]}}, "notes_on_the_results": {"notes": ["Through its 2 As and 2 P, Zn shares corners with 4 Zn (Zn–P/As–Zn 105 to 106°) and 8 Si. Through its 2 As and 2 P, Si shares corners with 8 Zn and 4 Si (Si–P/As–Si 111 to 113°).", "Another structure of this formula, one from the Materials Project in space group I2_12_12_1, lies 4 meV per atom above the crystal, which counts as a tie, and has nearly the same volume.", "No moments survive from a start with parallel spins.", "The band gap is direct, at Γ."]}, "run_times": {"relaxation_and_ground_state": ["The learned potential PET-MAD, first guess at the structure, which DFT may not use (8 atoms): 12 s on 4 vCPUs (Intel Xeon).", "r²SCAN single point, 2 runs (8 atoms): 12 s (60 k-points, spin-polarised) and 23 s (245 k-points) on 4 vCPUs (AMD EPYC).", "r²SCAN relaxation (8 atoms, 60 k-points, 4 steps): 13 s on 4 vCPUs (AMD EPYC).", "r²SCAN single point with band energies, 3 runs (8 atoms, 60 k-points): from 10 s (bands at 15 k-points) to 21 s (bands at 115 k-points) on 4 vCPUs, summing to 42 s.", "Together these used 6.8 vCPU-minutes."]}}